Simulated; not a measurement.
{"formula": "GaAl4P5", "space_group": "Imm2", "property": "point defect", "of": {"defect": "Si on Ga's site"}, "method": {"name": "HSE06 supercell at one k-point, with the atoms held where r²SCAN left them after a search in PBEsol, and corrected for its size", "program": "VASP 6.6.1, with our DFT code for the band gap and the permittivities, and pydefect 0.10.1 for the correction", "known_error": "Twenty donors' levels were 0.13 eV from measured ones on average, but the eight deeper than 0.1 eV were 0.3 off and the worst 1.2."}, "notes": ["Charges from +1 to −1 were calculated, in a supercell of 50 atoms whose images lie 9.5 Å apart. There, at one mean-value k-point, away from Γ, VASP relaxed nine defect structures with PBEsol, and then, with r²SCAN, the best at each charge that the defect held. A relaxation stops, often at its first step in the second functional, once it is predicted to gain under 4 meV more in the first or 8 meV in the second, and that gain is counted. One that runs out of steps may have up to 50 meV left. The size correction (after Kumagai and Oba) uses a static permittivity of 9.9.", "Only the nearest neighbours are listed, so longer bonds may be left out.", "A shallow level's depth isn't the hybrid's own, since the model takes its mass and permittivity from the study in r²SCAN.", "The remaining notes are on the crystal's structure and ground state.", "The gap in r²SCAN is typically 20 to 30% too narrow, by our tests."], "caution": "Some of these results are doubtful; see the notes after them.", "structure": {"cell": {"a": 3.873, "b": 19.354, "c": 5.471}, "sites": [["Ga", "2a", 0, 0, 0], ["Al", "4d", 0, 0.1998, 0.0002], ["Al", "4d", 0, 0.4002, 0], ["P", "2b", 0, 0.5, 0.7497], ["P", "4d", 0, 0.0999, 0.7497], ["P", "4d", 0, 0.3, 0.7502]], "relaxed_in": "r²SCAN", "starting_structure": "a guess, made by putting other elements into another crystal's structure, and relaxing or resizing it with learned potentials"}, "values": {"host_band_gap_eV": 2.27, "stable_charges": [1, 0], "transition_levels": [{"charges": "+1/0", "above_valence_band_eV": 2.23, "below_conduction_band_eV": 0.05, "kind": "shallow donor"}]}, "ground_state": {"method": "r²SCAN", "program": "our DFT code", "energy_above_hull_meV_per_atom": 2, "magnetic_order": "none"}, "notes_on_the_results": {"notes": ["VASP then ran HSE06 on two of the defect's structures and on the perfect cell, with the atoms held. Those are the states that were stable in r²SCAN or might become so, and the hybrid hasn't tested any other charge. The valence-band top is the perfect cell's highest level, moved by r²SCAN's step from its k-point to the true top, and the gap of 2.3 eV is HSE06's by our DFT code.", "As the Fermi level rises through the gap, the defect's charge goes from +1 to 0. (+1/0) is shallow: no deeper state of its electron was found, and a hydrogen-like model with a calculated band mass of 0.34 free-electron masses binds it by roughly 0.048 eV. No negative state was found to be stable in the gap.", "Counting from the valence-band top, the study from r²SCAN's energies, in the same gap, has (+1/0) shallow, about 0.048 eV from the conduction-band bottom by a hydrogen-like model.", "At a charge of +1, it has 4 P at 2.28 Å, where Ga had 4 P at 2.37 Å.", "In HSE06 some of the charge is in a band at a charge of 0, so that state is left out.", "These further numbers aren't settled. A state at a charge of 0 isn't counted, since some of the charge is in a band. If it is counted, then by HSE06's own states, at +1 and 0, (+1/0) lies 0.07 eV inside the conduction band. The energy of so spread an electron depends on the cell. At its one k-point, the perfect crystal's lowest empty level lies 0.49 eV above the conduction-band bottom, and the electron gains up to 0.13 eV by exchange with itself."]}, "run_times": {"this_property": ["Our DFT code, r²SCAN single point (10 atoms, 48 k-points): 7 s on 4 vCPUs (AMD EPYC).", "Our DFT code, HSE06 single point with band energies (10 atoms, 64 k-points, bands at 2 k-points): 63 s on 16 vCPUs (AMD EPYC).", "Our DFT code, r²SCAN single point with band energies (10 atoms, 144 k-points, bands at 4 k-points): 11 s on 4 vCPUs (AMD EPYC).", "Our DFT code, r²SCAN DFPT Γ-point phonons, permittivity and Born charges with their ground state (10 atoms, 80 k-points, further k-points of its own for the field's response): 35 s on 16 vCPUs (AMD EPYC).", "pydefect, finite-size charge corrections, 9 runs: 2 to 3 s each on 4 vCPUs, summing to 20 s.", "Its runs, timed or not, include those on the perfect crystal, and the semilocal search for the defect's structures."]}}